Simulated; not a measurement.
{"formula": "GaAl8", "space_group": "I4/mmm", "property": "Bader charges", "method": {"name": "r²SCAN, with Bader's analysis of the density", "program": "our DFT code", "known_error": "In our tests on over 100 crystals, our DFT code's and VASP's mean charges of an element differed by 0.01 e in the median, and by about 0.3 e at most, in perchlorates, where our DFT code's match a calculation with all the electrons."}, "notes": ["A Bader charge is not an oxidation state: in a salt it's usually smaller, and in an alloy it also counts how the atoms share the space.", "Our own script averages the atoms' charges, and gives any maximum of the density on a bond between two like atoms of a non-metal or metalloid to those atoms.", "Electrons between the atoms, as in an electride, count as an atom's unless the density has a maximum there."], "structure": {"cell": {"a": 8.53, "c": 3.961}, "sites": [["Ga", "2a", 0, 0, 0], ["Al", "8h", 0.3322, 0.3322, 0], ["Al", "8i", 0.3346, 0, 0]], "relaxed_in": "r²SCAN", "starting_structure": "a calculated one from the Alexandria database"}, "values": {"mean_charges_e": {"Ga": -0.85, "Al": 0.11}, "mean_basin_volumes_Å3": {"Ga": 19.9, "Al": 15.5}}, "ground_state": {"method": "r²SCAN", "program": "our DFT code", "energy_above_hull_meV_per_atom": 26, "magnetic_order": "none"}, "run_times": {"this_property": ["Our DFT code, r²SCAN single point with Bader charges (9 atoms, 648 k-points): 12 s on 4 vCPUs (AMD EPYC)."]}}